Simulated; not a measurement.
{"formula": "YPd2Sn", "space_group": "Fm-3m", "property": "Bader charges", "method": {"name": "r²SCAN, with Bader's analysis of the density", "program": "our DFT code", "known_error": "In our tests on over 100 crystals, our DFT code's and VASP's mean charges of an element differed by 0.01 e in the median, and by about 0.3 e at most, in perchlorates, where our DFT code's match a calculation with all the electrons."}, "notes": ["A Bader charge is not an oxidation state: in a salt it's usually smaller, and in an alloy it also counts how the atoms share the space.", "Our own script averages the atoms' charges, and gives any maximum of the density on a bond between two like atoms of a non-metal or metalloid to those atoms.", "Electrons between the atoms, as in an electride, count as an atom's unless the density has a maximum there.", "The values leave out spin–orbit coupling.", "The remaining notes are on the crystal's structure and ground state.", "A real form can lie above another if it is made at high pressure or temperature. DFT can also misrank two forms, as r²SCAN puts rutile above anatase, and hcp Co above bcc."], "caution": "The crystal's structure or ground state is in some doubt; see the notes after the results.", "structure": {"cell": {"a": 6.752}, "sites": [["Y", "4a", 0, 0, 0], ["Pd", "8c", 0.25, 0.25, 0.25], ["Sn", "4b", 0.5, 0.5, 0.5]], "relaxed_in": "r²SCAN", "starting_structure": "a measured one from the Crystallography Open Database"}, "values": {"mean_charges_e": {"Y": 1.72, "Pd": -0.87, "Sn": 0.02}, "mean_basin_volumes_Å3": {"Y": 14.0, "Pd": 20.8, "Sn": 21.3}}, "ground_state": {"method": "r²SCAN", "program": "our DFT code", "energy_above_hull_meV_per_atom": 27, "magnetic_order": "none"}, "notes_on_the_results": {"notes": ["The remaining notes are on the crystal's structure and ground state.", "The crystal lies 27 meV per atom above another structure of this formula, one built by analogy with a form of YPt₂Sn, in space group P6_3/mmc."]}, "run_times": {"this_property": ["Our DFT code, r²SCAN single point with Bader charges (4 atoms, 14×14×14 k-mesh): 8 s on 4 vCPUs (AMD EPYC)."]}}